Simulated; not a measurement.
{"formula": "Zr2WRu5B2", "space_group": "P4/mbm", "property": "relaxed structure and formation energy", "method": {"name": "r²SCAN", "program": "dft", "known_error": "On alloys and other crystals with few anions or none in our tests, it missed measured formation enthalpies by 0.05 eV per atom and volumes by 1.5% on average. Its competing phases and elements may have used any of our builds. Put on one zero, their energies agreed within 0.13 meV per atom in nine of ten, but about one magnetic run in fifty ended in another state."}, "notes": ["A learned potential took the relaxation's first steps, and DFT finished it. No distortion of lower symmetry was looked for, except any that an order of spins or orbitals brings, so the crystal may be unstable against one.", "The values with spin–orbit coupling rest on a further run, with no atom moved. All the others leave it out.", "The hull is built from a list of measured and predicted phases of these elements, in the same method. Most of those were relaxed by a learned potential and then loosely by DFT, which in a few left the potential's cell as it was.", "In our tests the cohesive energies of 22 transition metals missed by 0.4 eV per atom on average, and a compound carries its elements' errors in proportion.", "The states at the Fermi level are averaged over about 0.1 eV.", "A label such as Ru1 counts that element's sites, in the structure's order.", "Our list of phases has no other structure of this formula, so none was compared."], "structure": {"cell": {"a": 9.433, "c": 3.062}, "sites": [["Zr", "4g", 0.1758, 0.6758, 0], ["W", "2a", 0, 0, 0], ["Ru", "2c", 0, 0.5, 0.5], ["Ru", "8j", 0.0705, 0.2162, 0.5], ["B", "4g", 0.3793, 0.8793, 0]], "relaxed_in": "r²SCAN", "before_relaxation": {"source": "a calculated one from the Alexandria database", "space_group": "P4/mbm", "cell": {"a": 9.512, "c": 3.074}, "sites": [["Zr", "4g", 0.1757, 0.6757, 0], ["W", "2a", 0, 0, 0], ["Ru", "2c", 0, 0.5, 0.5], ["Ru", "8j", 0.0704, 0.2167, 0.5], ["B", "4g", 0.3793, 0.8793, 0]]}}, "values": {"formation_energy_eV_per_atom": -0.622, "energy_above_hull_meV_per_atom": 0, "cohesive_energy_eV_per_atom": 6.94, "band_gap_eV": 0.0, "states_at_fermi_level_per_eV_per_atom": 0.22, "unenhanced_sommerfeld_coefficient_mJ_per_K2_per_mol_of_atoms": 0.51, "density_g_per_cm3": 10.89, "volume_Å3_per_atom": 13.62, "magnetic_order": "none", "formation_energy_with_spin_orbit_eV_per_atom": -0.62, "band_gap_with_spin_orbit_eV": 0.0, "states_at_fermi_level_with_spin_orbit_per_eV_per_atom": 0.22, "dimensions_of_bonding": 3, "is_polar": false, "nearest_neighbours_Å": {"Ru–B": 2.22, "W–Ru": 2.64, "Zr–B": 2.72}, "neighbours": {"Zr": "3 B (1 at 2.72 and 2 at 2.84 Å), 10 Ru (2 at 2.80, 4 at 2.87 and 4 at 2.96 Å), 2 Zr at 3.06 Å and 2 W at 3.48 Å", "W": "8 Ru at 2.64 Å, 2 W at 3.06 Å and 4 Zr at 3.48 Å", "Ru1": "4 B at 2.22 Å, 6 Ru (4 at 2.76 and 2 at 3.06 Å) and 4 Zr at 2.80 Å", "Ru2": "2 B at 2.22 Å (87° apart), 2 W at 2.64 Å, 6 Ru at 2.76 to 3.06 Å and 4 Zr (2 at 2.87 and 2 at 2.96 Å)", "B": "6 Ru at 2.22 Å and 3 Zr (1 at 2.72 and 2 at 2.84 Å)"}, "lowest_mixture_of_other_formulas": [{"formula": "Zr3Ru5B2", "space_group": "P4/mbm", "share_of_atoms": 0.526, "formation_energy_eV_per_atom": -0.678, "structure_is_from": "Alexandria"}, {"formula": "WRu3", "space_group": "P6_3/mmc", "share_of_atoms": 0.316, "formation_energy_eV_per_atom": -0.051, "structure_is_from": "the Materials Project"}, {"formula": "ZrB2", "space_group": "P6/mmm", "share_of_atoms": 0.126, "formation_energy_eV_per_atom": -1.063, "structure_is_from": "the Materials Project"}, {"formula": "W2B", "space_group": "I4/mcm", "share_of_atoms": 0.032, "formation_energy_eV_per_atom": -0.266, "structure_is_from": "the Materials Project"}], "energy_above_that_mixture_meV_per_atom": -106}, "notes_on_the_results": {"notes": ["The formation energy is relative to ω-Zr (lower in r²SCAN than its usual form), bcc W, hcp Ru and α-rhombohedral B.", "The relaxed crystal is itself among the listed phases, one from Alexandria.", "No lower state came from starting with parallel or opposed spins.", "Its electrons could fill whole bands, but these overlap the next by at least 0.81 eV."]}, "run_times": {"relaxation_and_ground_state": ["The learned potential PET-MAD, first guess at the structure, which DFT may not use (20 atoms): 10 s on 4 vCPUs (AMD EPYC).", "r²SCAN single point, 6 runs (20 atoms): from 9 s (144 k-points, light settings) to 17 s (112 k-points, spin-polarised, light settings) on 4 vCPUs, summing to 80 s.", "r²SCAN single point, 5 runs: from 7 s (20 atoms, 112 k-points, spin-polarised, light settings) to 23 s (40 atoms, 72 k-points, spin-polarised, light settings) on 16 vCPUs (Intel Xeon), summing to 88 s.", "r²SCAN relaxation (20 atoms, 144 k-points, 5 steps): 12 s on 16 vCPUs (Intel Xeon).", "r²SCAN single point with band energies (20 atoms, 162 k-points, bands at 114 k-points): 20 s on 16 vCPUs (AMD EPYC).", "r²SCAN single point with density of states (20 atoms, 90 k-points, 720-point k-mesh for the density of states): 11 s on 16 vCPUs (Intel Xeon).", "r²SCAN+SOC single point with density of states (20 atoms, 90 k-points, 720-point k-mesh for the density of states): 60 s on 16 vCPUs (Intel Xeon).", "Together these used 57 vCPU-minutes."]}}